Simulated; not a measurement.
{"material": "amorphous SiO₂/largely crystalline HfO₂ with an oxide layer of 50% Sm and 50% Te", "family": "dipole layers between amorphous silica and largely crystalline hafnia", "design": {"dopant": "Sm", "codopant": "Te", "share": 50}, "added_cations_1e14_per_cm2": {"Sm": 3.63, "Te": 3.63}, "method": "Learned potentials made this structure. NEP89 quenched the two films, and PET-MAD relaxed them, and then, with every mass set to 25 u, melted the middle of the stack at 5000 K, held it at 3200 K for 4.5 ps, cooled it to 1400 K in 9 ps and then to 100 K, and relaxed it. r²SCAN in our DFT code at 500 eV (PAW, Γ point, dipole correction) then relaxed it for up to 12 steps, towards 0.12 eV/Å. Atoms tagged 0 stayed where the potentials put them, and those tagged 2 moved as one body. The undoped stacks' and crystalline oxides' values were calculated beforehand in our DFT code, with the same PAW files. A threshold shift is the vacuum step of a blank, which is the same stack with a layer of HfO₂, less this stack's. The learned potential is poor for open 4f shells, so it melted Y in place of Sm, and only the DFT relaxation tells the two apart. There Sm is trivalent, with its 4f electrons held in the core, so their levels are left out of the gap.", "check_against_measurements": "This method missed its check: for six elements, differences between mean shifts were 0.32 V off, where 0.25 was allowed and predicting no change gives 0.44. That supports a large change's direction, and not its size. The other quantities are unchecked. No measured shift was compared for Sm. No measured shift was compared for Te.", "limits": "There is no silicon channel, gate metal or fixed charge, and the layer was put at the interface by hand. The potentials have no explicit long-range electrostatics. PET-MAD's energies favour large dipoles more than r²SCAN's do, so it probably exaggerates differences between layers. The slab's free faces can set its gap. The melt's height is fixed by an assumed volume for each oxide, which the added thickness mostly repeats.", "note": "This is one small glass. Its step scatters from glass to glass by 0.6 to 1.2 V, depending on the layer, so only the mean of many is a prediction. A state's shares are as our DFT code divides it among the atoms, and another division would give other shares.", "caution": "Some of these results are doubtful; see the notes after them.", "zero_of_the_shifts": "The blank only adds HfO₂ to HfO₂, which should shift nothing, yet its vacuum step lies 0.26 ± 0.05 V from that of the stack with no layer, for an unknown cause. So the zero of these shifts is unsure by about that much, and those from the blank were mostly more negative than the measured ones.", "threshold_shift_of_all_cells_V": {"mean": -0.492, "standard_error": 0.078, "cells": 128, "mean_from_the_stack_with_no_layer": -0.228}, "r2SCAN": {"vacuum_step_hafnia_less_silica_eV": -1.089, "slab_gap_eV": 3.008, "highest_filled_state_shares": {"O": 0.75, "Si": 0.0, "Hf": 0.03, "Sm": 0.01, "Te": 0.22}, "lowest_empty_state_shares": {"O": 0.41, "Si": 0.04, "Hf": 0.01, "Sm": 0.01, "Te": 0.53}, "threshold_shift_V": -0.529, "largest_force_left_eV_per_angstrom": 0.07, "dopants": {"Sm": {"effective_coordination_number": 4.97, "oxygen_bond_angstrom": 2.294, "share_of_its_oxygens_on_Si": 0.24, "share_of_its_oxygens_on_Hf": 0.76}, "Te": {"effective_coordination_number": 3.34, "oxygen_bond_angstrom": 1.934, "share_of_its_oxygens_on_Si": 0.21, "share_of_its_oxygens_on_Hf": 0.64}}, "Si_O_Si_bridges": 45, "oxygens_on_one_Si": 7, "O_O_bonds": 0}, "structure_from_the_learned_potentials": {"cell_angstrom": [10.5, 10.5, 30.0], "elements": "O O O O Si O Si O O O O O Si O O Si Si Si O Si Si O O O Si O Si O O Si O O O Si O O O O O Si Si O O Si O O O O O Si Si O O O O O O Si Si O Si O O O Si Si O O Si O O Si O O Hf Hf O O O O O O O O O Hf Hf O Hf O Hf Hf Hf Hf O O Hf O Hf O O O O O O O O Hf Hf O Hf Hf Hf O O O Hf O O O O O O Hf O Hf O O O O O O Hf Hf O O O Hf O O O O Hf Hf Sm O Te O O O Sm O O O O O O Sm O O Te Sm O O Te Te", "tags": "1011000011011110101110010000111011011111000100010111010000001110010100101121121211222112121112222122121112122222112222212112111112122121111222121111111111111111111111", "positions_angstrom": [[4.211, 8.005, 10.471], [8.443, 6.073, 7.939], [6.464, 5.858, 12.402], [2.766, 9.909, 11.901], [9.724, 2.888, 8.42], [2.887, 0.908, 8.124], [4.263, 3.494, 7.092], [10.034, 6.24, 5.929], [0.949, 9.461, 10.079], [1.221, 0.486, 14.643], [4.219, 4.968, 6.426], [0.004, 6.596, 10.072], [3.472, 1.76, 9.382], [10.276, 5.493, 20.833], [0.635, 4.509, 11.587], [7.697, 0.242, 5.95], [0.143, 1.126, 13.602], [8.454, 5.959, 6.306], [7.094, 1.204, 11.527], [10.133, 3.902, 12.771], [5.743, 4.642, 11.483], [3.634, 6.554, 8.287], [2.22, 6.694, 6.123], [9.314, 2.597, 11.997], [1.938, 1.7, 7.038], [7.77, 4.581, 5.715], [6.352, 8.117, 6.209], [4.83, 7.526, 6.065], [8.213, 5.934, 10.573], [5.939, 0.295, 10.833], [6.926, 3.629, 10.888], [3.028, 2.708, 6.336], [8.917, 8.818, 9.155], [9.258, 5.772, 9.348], [8.655, 2.882, 7.233], [8.852, 2.096, 9.589], [0.148, 5.093, 13.991], [5.113, 5.462, 10.214], [2.246, 1.493, 10.485], [8.068, 2.455, 10.997], [7.491, 9.409, 8.593], [9.236, 10.458, 5.506], [0.541, 7.594, 8.024], [1.542, 0.099, 11.081], [6.641, 9.567, 5.477], [3.904, 3.24, 8.685], [10.012, 4.357, 9.055], [6.613, 9.764, 9.855], [6.643, 8.289, 7.792], [3.93, 6.511, 9.872], [8.082, 5.941, 12.215], [1.109, 6.975, 12.434], [7.672, 0.173, 7.584], [0.389, 0.438, 12.14], [0.144, 10.117, 7.791], [0.609, 8.67, 5.622], [5.844, 3.1, 6.921], [0.024, 8.908, 8.872], [0.727, 7.261, 6.423], [7.322, 1.73, 5.398], [0.017, 6.698, 13.657], [0.649, 2.723, 13.491], [2.578, 5.915, 10.557], [1.306, 0.767, 5.866], [0.179, 10.134, 6.161], [1.089, 6.003, 11.121], [0.671, 2.4, 7.839], [9.022, 7.058, 12.971], [3.73, 6.478, 6.69], [7.495, 7.1, 5.663], [4.803, 1.158, 10.087], [7.357, 3.101, 6.304], [2.231, 9.101, 20.316], [4.921, 2.023, 20.923], [7.391, 7.212, 24.174], [6.222, 3.561, 20.338], [3.75, 1.527, 14.407], [8.539, 1.962, 24.602], [4.066, 9.406, 14.234], [8.865, 3.713, 22.789], [2.805, 3.797, 18.782], [4.894, 9.008, 21.014], [3.289, 5.458, 24.6], [0.892, 3.709, 22.596], [0.852, 8.961, 24.555], [6.499, 1.172, 17.445], [6.03, 0.083, 20.523], [8.54, 8.96, 24.602], [3.751, 1.993, 18.927], [6.14, 3.714, 22.59], [2.814, 0.081, 15.762], [9.198, 2.17, 19.383], [1.318, 7.364, 20.576], [7.392, 3.712, 24.176], [3.295, 8.965, 24.599], [6.099, 8.963, 24.544], [4.731, 8.964, 23.069], [2.962, 1.532, 17.163], [9.983, 8.962, 23.08], [3.294, 1.962, 24.598], [10.158, 8.991, 20.94], [3.611, 3.712, 22.781], [0.151, 2.993, 16.268], [2.237, 1.786, 20.299], [7.412, 1.656, 20.089], [3.615, 7.213, 22.789], [5.356, 5.29, 20.75], [4.73, 1.964, 23.069], [7.394, 0.211, 24.176], [0.85, 1.964, 24.557], [9.982, 1.963, 23.081], [2.144, 3.711, 24.179], [8.997, 8.901, 19.023], [1.256, 9.849, 16.897], [8.864, 7.215, 22.784], [6.094, 5.463, 24.546], [2.144, 7.212, 24.18], [6.141, 7.211, 22.588], [0.893, 7.215, 22.595], [8.495, 2.165, 17.364], [3.614, 0.215, 22.782], [5.584, 2.936, 18.498], [8.112, 6.945, 19.336], [2.149, 0.212, 24.181], [2.939, 4.229, 15.5], [1.486, 3.889, 20.465], [5.401, 9.925, 12.128], [0.194, 3.577, 18.935], [5.069, 0.388, 18.777], [0.847, 5.466, 24.548], [6.576, 1.903, 15.631], [8.537, 5.465, 24.599], [4.728, 5.462, 23.071], [0.884, 7.83, 16.827], [6.098, 1.965, 24.543], [1.232, 5.86, 17.161], [8.144, 4.113, 19.69], [1.78, 4.024, 17.006], [5.331, 10.163, 16.263], [8.867, 0.212, 22.79], [0.893, 0.211, 22.6], [6.142, 0.211, 22.589], [1.026, 0.132, 20.529], [9.978, 5.465, 23.075], [6.042, 7.323, 20.229], [3.17, 8.482, 16.556], [8.818, 3.443, 15.892], [0.275, 7.599, 18.884], [5.394, 7.809, 18.157], [7.842, 10.254, 17.769], [2.949, 3.346, 13.644], [9.248, 0.9, 14.38], [2.335, 5.669, 20.589], [10.138, 0.328, 18.959], [9.5, 8.553, 17.009], [10.247, 1.952, 21.034], [8.603, 4.582, 12.886], [9.797, 0.187, 16.437], [8.478, 4.944, 16.922], [0.44, 7.614, 14.886], [3.951, 8.564, 12.431], [5.636, 0.691, 14.179], [4.631, 3.877, 12.344], [7.411, 9.215, 20.224], [9.364, 5.502, 18.968], [5.036, 8.212, 16.4]]}, "structure_after_r2SCAN": {"cell_angstrom": [10.5, 10.5, 30.0], "elements": "O O O O Si O Si O O O O O Si O O Si Si Si O Si Si O O O Si O Si O O Si O O O Si O O O O O Si Si O O Si O O O O O Si Si O O O O O O Si Si O Si O O O Si Si O O Si O O Si O O Hf Hf O O O O O O O O O Hf Hf O Hf O Hf Hf Hf Hf O O Hf O Hf O O O O O O O O Hf Hf O Hf Hf Hf O O O Hf O O O O O O Hf O Hf O O O O O O Hf Hf O O O Hf O O O O Hf Hf Sm O Te O O O Sm O O O O O O Sm O O Te Sm O O Te Te", "tags": "1011000011011110101110010000111011011111000100010111010000001110010100101121121211222112121112222122121112122222112222212112111112122121111222121111111111111111111111", "positions_angstrom": [[4.196, 8.037, 10.488], [8.443, 6.073, 7.939], [6.483, 5.907, 12.368], [2.728, 9.895, 11.932], [9.724, 2.888, 8.42], [2.887, 0.908, 8.124], [4.263, 3.494, 7.092], [10.034, 6.24, 5.929], [0.949, 9.465, 10.078], [1.267, 0.59, 14.614], [4.219, 4.968, 6.426], [0.016, 6.622, 10.058], [3.478, 1.765, 9.372], [10.329, 5.69, 20.867], [0.631, 4.566, 11.584], [7.697, 0.242, 5.95], [0.164, 1.181, 13.571], [8.454, 5.959, 6.306], [7.084, 1.267, 11.519], [10.121, 3.965, 12.767], [5.784, 4.681, 11.45], [3.634, 6.554, 8.287], [2.22, 6.694, 6.123], [9.31, 2.69, 11.946], [1.938, 1.7, 7.038], [7.77, 4.581, 5.715], [6.352, 8.117, 6.209], [4.83, 7.526, 6.065], [8.248, 5.958, 10.581], [5.958, 0.332, 10.806], [6.956, 3.685, 10.814], [3.028, 2.708, 6.336], [8.916, 8.81, 9.142], [9.274, 5.782, 9.344], [8.655, 2.882, 7.233], [8.854, 2.08, 9.571], [0.179, 5.168, 13.975], [5.11, 5.493, 10.206], [2.275, 1.487, 10.484], [8.074, 2.5, 10.96], [7.491, 9.409, 8.593], [9.236, 10.458, 5.506], [0.541, 7.594, 8.024], [1.548, 0.105, 11.075], [6.641, 9.567, 5.477], [3.904, 3.24, 8.685], [10.012, 4.357, 9.055], [6.643, 9.783, 9.864], [6.643, 8.289, 7.792], [3.929, 6.551, 9.878], [8.1, 5.987, 12.219], [1.111, 7.041, 12.424], [7.672, 0.173, 7.584], [0.39, 0.498, 12.106], [0.144, 10.117, 7.791], [0.609, 8.67, 5.622], [5.844, 3.1, 6.921], [0.024, 8.908, 8.872], [0.727, 7.261, 6.423], [7.322, 1.73, 5.398], [0.031, 6.776, 13.662], [0.609, 2.788, 13.484], [2.587, 5.94, 10.573], [1.306, 0.767, 5.866], [0.179, 10.134, 6.161], [1.096, 6.054, 11.125], [0.671, 2.4, 7.839], [9.029, 7.109, 12.976], [3.73, 6.478, 6.69], [7.495, 7.1, 5.663], [4.828, 1.177, 10.041], [7.357, 3.101, 6.304], [2.314, 9.289, 20.395], [4.99, 2.205, 20.974], [7.482, 7.401, 24.236], [6.288, 3.725, 20.398], [3.772, 1.696, 14.444], [8.63, 2.152, 24.664], [4.139, 9.578, 14.196], [8.956, 3.903, 22.851], [2.879, 3.963, 18.825], [4.967, 9.231, 21.072], [3.379, 5.648, 24.661], [0.982, 3.899, 22.658], [0.943, 9.151, 24.616], [6.565, 1.366, 17.481], [6.116, 0.281, 20.582], [8.631, 9.15, 24.664], [3.821, 2.162, 18.954], [6.23, 3.904, 22.651], [2.894, 0.227, 15.752], [9.274, 2.344, 19.444], [1.39, 7.558, 20.625], [7.482, 3.902, 24.237], [3.385, 9.155, 24.66], [6.189, 9.153, 24.605], [4.821, 9.154, 23.13], [3.041, 1.649, 17.202], [10.073, 9.152, 23.142], [3.384, 2.152, 24.66], [10.246, 9.173, 20.995], [3.701, 3.902, 22.843], [0.19, 3.166, 16.296], [2.329, 1.956, 20.349], [7.502, 1.866, 20.196], [3.706, 7.402, 22.851], [5.389, 5.421, 20.836], [4.821, 2.154, 23.13], [7.485, 0.4, 24.237], [0.94, 2.153, 24.618], [10.073, 2.153, 23.143], [2.235, 3.9, 24.24], [9.084, 9.114, 19.075], [1.348, 9.973, 16.88], [8.954, 7.405, 22.845], [6.185, 5.652, 24.608], [2.235, 7.402, 24.241], [6.232, 7.4, 22.649], [0.984, 7.404, 22.657], [8.544, 2.398, 17.438], [3.705, 0.404, 22.844], [5.654, 3.12, 18.547], [8.231, 7.145, 19.405], [2.24, 0.401, 24.242], [2.996, 4.372, 15.576], [1.562, 4.05, 20.515], [5.402, 9.974, 12.081], [0.275, 3.736, 18.987], [5.166, 0.575, 18.82], [0.937, 5.656, 24.609], [6.668, 2.128, 15.677], [8.627, 5.654, 24.66], [4.818, 5.651, 23.132], [0.909, 7.978, 16.84], [6.189, 2.154, 24.604], [1.31, 6.024, 17.174], [8.216, 4.312, 19.739], [1.822, 4.189, 17.072], [5.407, 10.361, 16.249], [8.958, 0.402, 22.851], [0.983, 0.401, 22.661], [6.232, 0.401, 22.651], [1.116, 0.318, 20.599], [10.069, 5.655, 23.136], [6.064, 7.488, 20.219], [3.279, 8.628, 16.504], [8.855, 3.649, 15.946], [0.392, 7.815, 18.913], [5.478, 8.019, 18.1], [7.919, 10.474, 17.834], [2.91, 3.543, 13.642], [9.252, 0.962, 14.301], [2.387, 5.847, 20.626], [10.239, 0.516, 19.021], [9.542, 8.711, 17.055], [10.339, 2.155, 21.09], [8.594, 4.635, 12.927], [9.864, 0.399, 16.438], [8.518, 5.15, 16.938], [0.439, 7.697, 14.891], [3.999, 8.649, 12.462], [5.752, 0.961, 14.094], [4.742, 3.861, 12.345], [7.497, 9.425, 20.26], [9.424, 5.694, 19.046], [5.141, 8.412, 16.349]]}, "notes_on_the_results": {"known_limit": "Where our DFT code holds a lanthanide's 4f shell in the core, it uses pslibrary's PAW files with an added f projector. That projector was set by agreement with VASP, so a repeat in VASP isn't wholly independent. "}, "run_times": ["melt and quench of 2 cells with the learned potential PET-MAD, 64 runs (166 atoms): 2,149 to 7,914 s each on 4 vCPUs (AMD EPYC, Intel Xeon).", "r²SCAN relaxation in our DFT code, 128 runs (166 atoms): 129 to 959 s each on 16 vCPUs (AMD EPYC, Intel Xeon).", "HSE06 single point in our DFT code, 4 runs (166 atoms): 522 to 1,186 s each on 16 vCPUs (AMD EPYC, Intel Xeon)."]}